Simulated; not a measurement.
{"pair": "O–Xe", "atomic_numbers": [8, 54], "series": ["Short-range repulsion between O and another atom", "Short-range repulsion between Xe and another atom"], "about": "The energy of two neutral atoms as they're pushed together, over that of the separate atoms in the same method. It sets how an ion scatters and slows in plasma etching, sputtering and implantation. Each value is that of the lowest electronic state found with the nuclei at rest. A real collision can be too fast to stay in that state, and can eject electrons, and in a solid the neighbours change the last few eV.", "method": "All-electron calculations in PySCF, spin-unrestricted, with scalar relativity (spin-free X2C), Gaussian nuclei, density fitting and no spin–orbit coupling. The basis is Dyall's uncontracted all-electron triple-zeta one, to which we added even-tempered diffuse functions, and d and f functions in its gaps. It has no counterpoise correction. Of the functionals, r²SCAN is the main one, and only ωB97M-V has a term for dispersion.", "search": "At each distance r²SCAN searched the spins and the numbers of filled σ, π, δ and φ orbitals, in the like double-zeta basis, with real orbitals and the symmetry C2v. It moved one electron at a time, tried the neighbouring distances' configurations and orbitals, and tried opposite spins on the two atoms. The other methods ranked up to twelve of its configurations within 2 eV of its lowest, in that basis. Its own lowest few and each of theirs were then run in the triple-zeta basis, where each method gives its lowest. They all start from r²SCAN's orbitals, so they can miss a state that it puts higher or lacks, as where Hartree–Fock would part the two spins further, or slide into another of the same symmetry. No solution's stability was tested, so one may be a saddle point, and too high. For each free atom, up to eight within 2 eV were run in every method. A d-block atom was also run from every high-spin filling of its s and d orbitals, and of their hybrids. Under about 100 eV, Hartree–Fock then made a like search of its own for the pair, and gives the lower of its two results. MP2 and CCSD(T) weren't run on that search's states.", "correlated_methods": "CCSD(T) is unrestricted MP2 in the triple-zeta basis, plus the difference between CCSD(T) and MP2 in the double-zeta one, without its highest empty orbitals. For the pair it's the lowest over the configurations that are lowest in r²SCAN, ωB97M-V or MP2. A run with an amplitude over 0.6 has broken down, and isn't counted, for the pair or for an atom. CCSD(T) also needs the same Hartree–Fock determinant in both bases. So under 100 eV it isn't given where a jump in the difference between their MP2 correlation energies suggests otherwise, as at about 0.2% of points. MP2 and CCSD(T) correlate the outer 32 of the 62 electrons, and are given only at distances where a gap still lies between those and the rest. In MP2 tests of four heavy pairs that freeze shallow shells, that raised the repulsion by up to 4% at 20 to 110 eV, and by up to 16% at a few eV.", "formulas": "ZBL, Kr–C and Molière aren't calculations of this pair. They're the general screened Coulomb formulas that simulators of sputtering and implantation use, with the last two on Firsov's screening length, as in SDTrimSP's manual (Mutzke et al., report IPP 2019-02).", "numerical_checks": "A sample of 89 pairs was searched again, about twice as widely. Atoms with open d shells are the hardest to search, and there is one such atom in 39 of those pairs, and two in 14. Of the sample's 1845 distances, the second search was over 0.05 eV lower at 5 (at worst by 0.08 eV, for Mg–La at 2.2 Å, or 4% of its energy of 2.11 eV), and the first at 4 (at worst by 0.12 eV, for Br–Zr at 2 Å, or 7.1% of its energy of -1.67 eV). At 24 test geometries of 12 pairs, a much finer grid, exact integrals on the same density, and dropping fewer nearly dependent functions each moved r²SCAN's repulsion by at most 0.004 eV, and at most 0.7%.", "lab_check": "This sort of pair hasn't been checked against measurements, which we have only for pairs of noble gases. Pairs of noble gases missed our check against 26 curves of 14 pairs, which were fitted to the scattering of fast beams between 1954 and 1974, and mostly come from one review (Leonas, Sov. Phys. Usp. 15, 266 (1973)). At the middles of those curves, from 0.4 to 78 eV, r²SCAN's closest approach is off by a mean 5.4% (the mark was 5%, the signed mean is +3.7% and the worst 13%), CCSD(T)'s by 5.4% and the ZBL formula's by 9.7%. In its changes between pairs, of a mean 0.61 Å, r²SCAN is off by 21% (the mark was a third), with the right sign in 219 of the 222 over 0.1 Å.", "free_atoms_in_r²SCAN": {"O": {"spin": 2, "highest_filled_level_eV": -7.9}, "Xe": {"spin": 0, "highest_filled_level_eV": -8.59}}, "energies_eV": [{"distance_Å": 0.2, "r²SCAN": 7904.7, "LDA": 7890.4, "PBE0": 7902.7, "ωB97M-V": 7905.9, "Hartree–Fock": 7917.2, "MP2": 7910.8, "CCSD(T)": 7911.5, "ZBL": 7957.0, "Kr–C": 7736.1, "Molière": 7509.0}, {"distance_Å": 0.25, "r²SCAN": 4873.1, "LDA": 4860.9, "PBE0": 4871.7, "ωB97M-V": 4874.2, "Hartree–Fock": 4883.9, "MP2": 4877.2, "CCSD(T)": 4877.8, "ZBL": 4933.3, "Kr–C": 4826.1, "Molière": 4783.0}, {"distance_Å": 0.3, "r²SCAN": 3217.6, "LDA": 3206.4, "PBE0": 3216.3, "ωB97M-V": 3218.4, "Hartree–Fock": 3227.0, "MP2": 3220.3, "CCSD(T)": 3221.1, "ZBL": 3235.4, "Kr–C": 3185.7, "Molière": 3253.3}, {"distance_Å": 0.35, "r²SCAN": 2243.0, "LDA": 2232.7, "PBE0": 2242.0, "ωB97M-V": 2244.1, "Hartree–Fock": 2252.6, "MP2": 2246.0, "CCSD(T)": 2246.8, "ZBL": 2212.1, "Kr–C": 2188.7, "Molière": 2316.5}, {"distance_Å": 0.4, "r²SCAN": 1612.6, "LDA": 1603.3, "PBE0": 1611.9, "ωB97M-V": 1613.9, "Hartree–Fock": 1622.4, "MP2": 1615.9, "CCSD(T)": 1616.6, "ZBL": 1562.5, "Kr–C": 1550.0, "Molière": 1704.3}, {"distance_Å": 0.45, "r²SCAN": 1173.8, "LDA": 1165.5, "PBE0": 1173.1, "ωB97M-V": 1175.0, "Hartree–Fock": 1182.8, "MP2": 1176.7, "CCSD(T)": 1177.4, "ZBL": 1133.0, "Kr–C": 1124.6, "Molière": 1284.2}, {"distance_Å": 0.5, "r²SCAN": 864.8, "LDA": 857.5, "PBE0": 864.2, "ωB97M-V": 865.8, "Hartree–Fock": 873.0, "MP2": 867.3, "CCSD(T)": 868.0, "ZBL": 839.5, "Kr–C": 832.4, "Molière": 984.9}, {"distance_Å": 0.6, "r²SCAN": 494.1, "LDA": 488.3, "PBE0": 493.7, "ωB97M-V": 494.9, "Hartree–Fock": 500.7, "MP2": 496.2, "CCSD(T)": 496.6, "ZBL": 485.1, "Kr–C": 478.6, "Molière": 601.4}, {"distance_Å": 0.7, "r²SCAN": 301.4, "LDA": 296.6, "PBE0": 301.1, "ωB97M-V": 302.2, "Hartree–Fock": 307.5, "MP2": 302.9, "CCSD(T)": 303.5, "ZBL": 295.2, "Kr–C": 289.6, "Molière": 380.1}, {"distance_Å": 0.8, "r²SCAN": 190.3, "LDA": 186.1, "PBE0": 190.0, "ωB97M-V": 191.0, "Hartree–Fock": 196.0, "MP2": 191.1, "CCSD(T)": 191.9, "ZBL": 186.7, "Kr–C": 182.1, "Molière": 245.8}, {"distance_Å": 0.9, "r²SCAN": 119.2, "LDA": 115.8, "PBE0": 119.0, "ωB97M-V": 119.8, "Hartree–Fock": 124.1, "MP2": 119.7, "CCSD(T)": 120.4, "ZBL": 121.7, "Kr–C": 118.0, "Molière": 161.6}, {"distance_Å": 1.0, "r²SCAN": 72.72, "LDA": 69.93, "PBE0": 72.57, "ωB97M-V": 73.11, "Hartree–Fock": 76.59, "MP2": 72.95, "CCSD(T)": 73.45, "ZBL": 81.19, "Kr–C": 78.2, "Molière": 107.6}, {"distance_Å": 1.1, "r²SCAN": 43.3, "LDA": 40.99, "PBE0": 43.18, "ωB97M-V": 43.57, "Hartree–Fock": 46.47, "MP2": 43.4, "CCSD(T)": 43.77, "ZBL": 55.29, "Kr–C": 52.77, "Molière": 72.44}, {"distance_Å": 1.2, "r²SCAN": 25.22, "LDA": 23.23, "PBE0": 25.13, "ωB97M-V": 25.41, "Hartree–Fock": 28.02, "MP2": 25.23, "CCSD(T)": 25.55, "ZBL": 38.32, "Kr–C": 36.1, "Molière": 49.15}, {"distance_Å": 1.3, "r²SCAN": 14.31, "LDA": 12.53, "PBE0": 14.25, "ωB97M-V": 14.45, "Hartree–Fock": 16.97, "MP2": 14.27, "CCSD(T)": 14.56, "ZBL": 26.98, "Kr–C": 24.98, "Molière": 33.59}, {"distance_Å": 1.4, "r²SCAN": 7.851, "LDA": 6.195, "PBE0": 7.821, "ωB97M-V": 7.962, "Hartree–Fock": 10.5, "MP2": 7.771, "CCSD(T)": 8.066, "ZBL": 19.27, "Kr–C": 17.43, "Molière": 23.09}, {"distance_Å": 1.5, "r²SCAN": 4.111, "LDA": 2.541, "PBE0": 4.115, "ωB97M-V": 4.215, "Hartree–Fock": 6.823, "MP2": 4.004, "CCSD(T)": 4.313, "ZBL": 13.95, "Kr–C": 12.26, "Molière": 15.95}, {"distance_Å": 1.6, "r²SCAN": 2.029, "LDA": 0.521, "PBE0": 2.068, "ωB97M-V": 2.134, "Hartree–Fock": 4.831, "MP2": 1.9, "CCSD(T)": 2.222, "ZBL": 10.22, "Kr–C": 8.666, "Molière": 11.07}, {"distance_Å": 1.8, "r²SCAN": 0.473, "LDA": -0.932, "PBE0": 0.57, "ωB97M-V": 0.578, "Hartree–Fock": 3.358, "MP2": 0.376, "CCSD(T)": 0.629, "ZBL": 5.67, "Kr–C": 4.394, "Molière": 5.393}, {"distance_Å": 2.0, "r²SCAN": 0.434, "LDA": -0.863, "PBE0": 0.56, "ωB97M-V": 0.508, "Hartree–Fock": 2.811, "MP2": 0.535, "CCSD(T)": 0.537, "ZBL": 3.269, "Kr–C": 2.261, "Molière": 2.66}, {"distance_Å": 2.2, "r²SCAN": 0.435, "LDA": -0.31, "PBE0": 0.565, "ωB97M-V": 0.666, "Hartree–Fock": 1.664, "MP2": 0.897, "CCSD(T)": 0.811, "ZBL": 1.946, "Kr–C": 1.176, "Molière": 1.325}, {"distance_Å": 2.4, "r²SCAN": 0.127, "LDA": -0.435, "PBE0": 0.231, "ωB97M-V": 0.295, "Hartree–Fock": 0.94, "MP2": 0.475, "CCSD(T)": 0.413, "ZBL": 1.188, "Kr–C": 0.617, "Molière": 0.666}, {"distance_Å": 2.6, "r²SCAN": -0.002, "LDA": -0.426, "PBE0": 0.079, "ωB97M-V": 0.112, "Hartree–Fock": 0.514, "MP2": 0.228, "CCSD(T)": 0.195, "ZBL": 0.741, "Kr–C": 0.326, "Molière": 0.337}, {"distance_Å": 2.8, "r²SCAN": -0.046, "LDA": -0.355, "PBE0": 0.015, "ωB97M-V": 0.025, "Hartree–Fock": 0.274, "MP2": 0.095, "CCSD(T)": 0.079, "ZBL": 0.47, "Kr–C": 0.173, "Molière": 0.171}], "closest_approach": {"about": "The turning point of a head-on collision with that energy in the centre-of-mass frame, by interpolating each method's energies.", "values": [{"energy_eV": 1, "distance_Å": {"r²SCAN": 1.681, "LDA": 1.569, "PBE0": 1.689, "ωB97M-V": 1.695, "Hartree–Fock": 2.379, "MP2": 1.666, "CCSD(T)": 1.705, "ZBL": 2.472, "Kr–C": 2.25, "Molière": 2.282}, "formulas'_errors_in_%_of_r²SCAN's_distance": {"ZBL": 47.0, "Kr–C": 33.8, "Molière": 35.7}, "of_the_methods_but_Hartree–Fock": {"spread_in_%_of_r²SCAN's_distance": 8.1, "against_ZBL": "all stop the atoms closer together"}}, {"energy_eV": 3, "distance_Å": {"r²SCAN": 1.545, "LDA": 1.484, "PBE0": 1.546, "ωB97M-V": 1.55, "Hartree–Fock": 1.937, "MP2": 1.54, "CCSD(T)": 1.555, "ZBL": 2.032, "Kr–C": 1.914, "Molière": 1.966}, "formulas'_errors_in_%_of_r²SCAN's_distance": {"ZBL": 31.5, "Kr–C": 23.9, "Molière": 27.2}, "of_the_methods_but_Hartree–Fock": {"spread_in_%_of_r²SCAN's_distance": 4.6, "against_ZBL": "all stop the atoms closer together"}}, {"energy_eV": 10, "distance_Å": {"r²SCAN": 1.36, "LDA": 1.334, "PBE0": 1.36, "ωB97M-V": 1.362, "Hartree–Fock": 1.411, "MP2": 1.359, "CCSD(T)": 1.364, "ZBL": 1.607, "Kr–C": 1.558, "Molière": 1.628}, "formulas'_errors_in_%_of_r²SCAN's_distance": {"ZBL": 18.1, "Kr–C": 14.6, "Molière": 19.7}, "of_the_methods_but_Hartree–Fock": {"spread_in_%_of_r²SCAN's_distance": 2.2, "against_ZBL": "all stop the atoms closer together"}}, {"energy_eV": 30, "distance_Å": {"r²SCAN": 1.168, "LDA": 1.156, "PBE0": 1.168, "ωB97M-V": 1.17, "Hartree–Fock": 1.186, "MP2": 1.169, "CCSD(T)": 1.171, "ZBL": 1.269, "Kr–C": 1.25, "Molière": 1.33}, "formulas'_errors_in_%_of_r²SCAN's_distance": {"ZBL": 8.6, "Kr–C": 7.0, "Molière": 13.8}, "of_the_methods_but_Hartree–Fock": {"spread_in_%_of_r²SCAN's_distance": 1.3, "against_ZBL": "all stop the atoms closer together"}}, {"energy_eV": 100, "distance_Å": {"r²SCAN": 0.936, "LDA": 0.93, "PBE0": 0.936, "ωB97M-V": 0.937, "Hartree–Fock": 0.945, "MP2": 0.937, "CCSD(T)": 0.938, "ZBL": 0.948, "Kr–C": 0.94, "Molière": 1.018}, "formulas'_errors_in_%_of_r²SCAN's_distance": {"ZBL": 1.2, "Kr–C": 0.4, "Molière": 8.8}, "of_the_methods_but_Hartree–Fock": {"spread_in_%_of_r²SCAN's_distance": 0.9, "against_ZBL": "all stop the atoms closer together"}}, {"energy_eV": 300, "distance_Å": {"r²SCAN": 0.701, "LDA": 0.698, "PBE0": 0.701, "ωB97M-V": 0.702, "Hartree–Fock": 0.705, "MP2": 0.702, "CCSD(T)": 0.702, "ZBL": 0.697, "Kr–C": 0.693, "Molière": 0.754}, "formulas'_errors_in_%_of_r²SCAN's_distance": {"ZBL": -0.6, "Kr–C": -1.2, "Molière": 7.5}, "of_the_methods_but_Hartree–Fock": {"spread_in_%_of_r²SCAN's_distance": 0.7, "against_ZBL": "all stop the atoms farther apart"}}, {"energy_eV": 1000, "distance_Å": {"r²SCAN": 0.4759, "LDA": 0.4747, "PBE0": 0.4758, "ωB97M-V": 0.4761, "Hartree–Fock": 0.4774, "MP2": 0.4764, "CCSD(T)": 0.4765, "ZBL": 0.4704, "Kr–C": 0.4691, "Molière": 0.4971}, "formulas'_errors_in_%_of_r²SCAN's_distance": {"ZBL": -1.2, "Kr–C": -1.4, "Molière": 4.4}, "of_the_methods_but_Hartree–Fock": {"spread_in_%_of_r²SCAN's_distance": 0.4, "against_ZBL": "all stop the atoms farther apart"}}, {"energy_eV": 3000, "distance_Å": {"r²SCAN": 0.3092, "LDA": 0.3087, "PBE0": 0.3092, "ωB97M-V": 0.3093, "Hartree–Fock": 0.3097, "MP2": 0.3094, "CCSD(T)": 0.3094, "ZBL": 0.3096, "Kr–C": 0.3077, "Molière": 0.3114}, "formulas'_errors_in_%_of_r²SCAN's_distance": {"ZBL": 0.1, "Kr–C": -0.5, "Molière": 0.7}, "of_the_methods_but_Hartree–Fock": {"spread_in_%_of_r²SCAN's_distance": 0.2, "against_ZBL": "all stop the atoms closer together"}}]}, "momentum_transfer_cross_section": {"about": "The classical scattering integral of 1 − cos θ over the impact area, at that energy in the centre-of-mass frame, by our own quadrature. A calculated curve counts only where it's positive, so the pair's attraction is left out. The nuclear stopping is the energy that the moving atom loses to one at rest, integrated over the impact area, and so is that area times half its loss in a head-on collision. It's for the elements' mean masses, and leaves out electronic stopping.", "values": [{"energy_eV": 100, "area_Å²": {"r²SCAN": 3.19, "LDA": 3.15, "PBE0": 3.18, "ωB97M-V": 3.19, "Hartree–Fock": 3.22, "MP2": 3.19, "CCSD(T)": 3.2, "ZBL": 3.39, "Kr–C": 3.33, "Molière": 3.87}, "formulas'_errors_in_%_of_r²SCAN's_area": {"ZBL": 6.4, "Kr–C": 4.4, "Molière": 21.3}, "nuclear_stopping": {"O on Xe": {"energy_in_the_laboratory_eV": 112, "eV_Å²": {"r²SCAN": 69.3, "ZBL": 73.7}}, "Xe on O": {"energy_in_the_laboratory_eV": 921, "eV_Å²": {"r²SCAN": 568.0, "ZBL": 604.0}}}}, {"energy_eV": 300, "area_Å²": {"r²SCAN": 1.93, "LDA": 1.91, "PBE0": 1.93, "ωB97M-V": 1.93, "Hartree–Fock": 1.95, "MP2": 1.93, "CCSD(T)": 1.94, "ZBL": 1.9, "Kr–C": 1.88, "Molière": 2.23}, "formulas'_errors_in_%_of_r²SCAN's_area": {"ZBL": -1.6, "Kr–C": -2.8, "Molière": 15.3}, "nuclear_stopping": {"O on Xe": {"energy_in_the_laboratory_eV": 337, "eV_Å²": {"r²SCAN": 126.0, "ZBL": 124.0}}, "Xe on O": {"energy_in_the_laboratory_eV": 2762, "eV_Å²": {"r²SCAN": 1030.0, "ZBL": 1020.0}}}}, {"energy_eV": 1000, "area_Å²": {"r²SCAN": 0.93, "LDA": 0.925, "PBE0": 0.93, "ωB97M-V": 0.931, "Hartree–Fock": 0.936, "MP2": 0.933, "CCSD(T)": 0.933, "ZBL": 0.909, "Kr–C": 0.903, "Molière": 1.05}, "formulas'_errors_in_%_of_r²SCAN's_area": {"ZBL": -2.3, "Kr–C": -3.0, "Molière": 12.4}, "nuclear_stopping": {"O on Xe": {"energy_in_the_laboratory_eV": 1122, "eV_Å²": {"r²SCAN": 202.0, "ZBL": 197.0}}, "Xe on O": {"energy_in_the_laboratory_eV": 9206, "eV_Å²": {"r²SCAN": 1660.0, "ZBL": 1620.0}}}}, {"energy_eV": 3000, "area_Å²": {"r²SCAN": 0.425, "LDA": 0.423, "PBE0": 0.425, "ωB97M-V": 0.425, "Hartree–Fock": 0.426, "MP2": 0.425, "CCSD(T)": 0.425, "ZBL": 0.417, "Kr–C": 0.414, "Molière": 0.445}, "formulas'_errors_in_%_of_r²SCAN's_area": {"ZBL": -1.9, "Kr–C": -2.6, "Molière": 4.8}, "nuclear_stopping": {"O on Xe": {"energy_in_the_laboratory_eV": 3366, "eV_Å²": {"r²SCAN": 277.0, "ZBL": 272.0}}, "Xe on O": {"energy_in_the_laboratory_eV": 27619, "eV_Å²": {"r²SCAN": 2270.0, "ZBL": 2230.0}}}}]}, "electronic_states": {"about": "In r²SCAN. The screening is the energy as a share of the bare nuclei's repulsion. The spin is the excess of electrons with one spin over those with the other, or 2S. Where S² is well over S(S + 1), the determinant mixes several spin states, and its spin needn't be the true ground state's. Other methods' spins are given where their lowest configuration's differs. A dipole is positive if the second atom's end is. The next configuration's energy is over the lowest's, and is given only where one that was run lies within 1 eV. It has to differ in its numbers of σ, π, δ or φ electrons, or of doubly filled orbitals.", "values": [{"distance_Å": 0.2, "screening": 0.254, "electrons": "25 σ, 28 π, 9 δ", "spin": 2, "S²": 2.0, "highest_filled_level_eV": -2.6, "dipole_D": 3.65, "starts_tried": 17}, {"distance_Å": 0.25, "screening": 0.196, "electrons": "25 σ, 28 π, 9 δ", "spin": 2, "S²": 2.0, "highest_filled_level_eV": -2.82, "dipole_D": 3.11, "starts_tried": 17}, {"distance_Å": 0.3, "screening": 0.155, "electrons": "26 σ, 28 π, 8 δ", "spin": 0, "S²": 0.0, "highest_filled_level_eV": -3.28, "dipole_D": 4.93, "next_configuration_eV": 0.57, "starts_tried": 12}, {"distance_Å": 0.35, "screening": 0.126, "electrons": "26 σ, 28 π, 8 δ", "spin": 0, "S²": 0.0, "highest_filled_level_eV": -3.93, "dipole_D": 3.58, "starts_tried": 6}, {"distance_Å": 0.4, "screening": 0.104, "electrons": "26 σ, 28 π, 8 δ", "spin": 0, "S²": 0.0, "highest_filled_level_eV": -4.16, "dipole_D": 3.07, "starts_tried": 5}, {"distance_Å": 0.45, "screening": 0.0849, "electrons": "26 σ, 28 π, 8 δ", "spin": 0, "S²": 0.0, "highest_filled_level_eV": -3.95, "dipole_D": 3.13, "starts_tried": 6}, {"distance_Å": 0.5, "screening": 0.0695, "electrons": "26 σ, 28 π, 8 δ", "spin": 0, "S²": 0.0, "highest_filled_level_eV": -3.74, "dipole_D": 2.99, "starts_tried": 6}, {"distance_Å": 0.6, "screening": 0.0477, "electrons": "26 σ, 28 π, 8 δ", "spin": 0, "S²": 0.19, "highest_filled_level_eV": -3.43, "dipole_D": 0.92, "next_configuration_eV": 0.62, "starts_tried": 8}, {"distance_Å": 0.7, "screening": 0.0339, "electrons": "26 σ, 28 π, 8 δ", "spin": 0, "S²": 0.0, "highest_filled_level_eV": -2.62, "dipole_D": -4.64, "next_configuration_eV": 0.89, "starts_tried": 8}, {"distance_Å": 0.8, "screening": 0.0245, "electrons": "26 σ, 28 π, 8 δ", "spin": 0, "S²": 0.0, "highest_filled_level_eV": -4.5, "dipole_D": -3.25, "starts_tried": 5}, {"distance_Å": 0.9, "screening": 0.0173, "electrons": "26 σ, 28 π, 8 δ", "spin": 0, "S²": 0.0, "highest_filled_level_eV": -5.9, "dipole_D": -2.19, "starts_tried": 6}, {"distance_Å": 1.0, "screening": 0.0117, "electrons": "26 σ, 28 π, 8 δ", "spin": 0, "S²": 0.0, "highest_filled_level_eV": -5.67, "dipole_D": -1.31, "starts_tried": 5}, {"distance_Å": 1.1, "screening": 0.00766, "electrons": "26 σ, 28 π, 8 δ", "spin": 0, "S²": 0.0, "highest_filled_level_eV": -5.69, "dipole_D": -0.5, "starts_tried": 5}, {"distance_Å": 1.2, "screening": 0.00486, "electrons": "26 σ, 28 π, 8 δ", "spin": 0, "S²": 0.0, "highest_filled_level_eV": -5.81, "dipole_D": 0.29, "starts_tried": 5}, {"distance_Å": 1.3, "screening": 0.00299, "electrons": "26 σ, 28 π, 8 δ", "spin": 0, "S²": 0.0, "highest_filled_level_eV": -5.95, "dipole_D": 1.04, "starts_tried": 5}, {"distance_Å": 1.4, "screening": 0.00177, "electrons": "26 σ, 28 π, 8 δ", "spin": 0, "S²": 0.0, "highest_filled_level_eV": -6.06, "dipole_D": 1.72, "starts_tried": 5}, {"distance_Å": 1.5, "screening": 0.000991, "electrons": "26 σ, 28 π, 8 δ", "spin": 0, "S²": 0.0, "highest_filled_level_eV": -6.15, "dipole_D": 2.31, "starts_tried": 5}, {"distance_Å": 1.6, "screening": 0.000522, "electrons": "26 σ, 28 π, 8 δ", "spin": 0, "S²": 0.0, "highest_filled_level_eV": -6.2, "dipole_D": 2.81, "starts_tried": 6}, {"distance_Å": 1.8, "screening": 0.000137, "electrons": "26 σ, 28 π, 8 δ", "spin": 0, "S²": 0.0, "highest_filled_level_eV": -6.23, "dipole_D": 3.51, "starts_tried": 7}, {"distance_Å": 2.0, "screening": 0.000139, "electrons": "26 σ, 28 π, 8 δ", "spin": 0, "S²": 0.0, "highest_filled_level_eV": -6.28, "dipole_D": 3.88, "spin_in_other_methods": {"Hartree–Fock": 2}, "next_configuration_eV": 0.67, "starts_tried": 7}, {"distance_Å": 2.2, "screening": 0.000154, "electrons": "27 σ, 27 π, 8 δ", "spin": 2, "S²": 2.01, "highest_filled_level_eV": -6.69, "dipole_D": 1.7, "spin_in_other_methods": {"LDA": 0}, "next_configuration_eV": 0.43, "starts_tried": 10}, {"distance_Å": 2.4, "screening": 4.91e-05, "electrons": "27 σ, 27 π, 8 δ", "spin": 2, "S²": 2.01, "highest_filled_level_eV": -6.94, "dipole_D": 1.5, "starts_tried": 10}, {"distance_Å": 2.6, "screening": -7.73e-07, "electrons": "27 σ, 27 π, 8 δ", "spin": 2, "S²": 2.01, "highest_filled_level_eV": -7.17, "dipole_D": 1.21, "next_configuration_eV": 0.68, "starts_tried": 10}, {"distance_Å": 2.8, "screening": -2.06e-05, "electrons": "27 σ, 27 π, 8 δ", "spin": 2, "S²": 2.01, "highest_filled_level_eV": -7.39, "dipole_D": 0.91, "next_configuration_eV": 0.4, "starts_tried": 12}]}, "convergence_with_the_basis": [{"distance_Å": 0.3, "r²SCAN_eV": {"double_zeta": 3240.9, "triple_zeta": 3217.6, "quadruple_zeta": 3214.8}, "triple_over_quadruple_in_%": 0.1}, {"distance_Å": 0.7, "r²SCAN_eV": {"double_zeta": 307.3, "triple_zeta": 301.4, "quadruple_zeta": 300.8}, "triple_over_quadruple_in_%": 0.2}, {"distance_Å": 1.2, "r²SCAN_eV": {"double_zeta": 25.74, "triple_zeta": 25.22, "quadruple_zeta": 25.14}, "triple_over_quadruple_in_%": 0.3}, {"distance_Å": 1.6, "r²SCAN_eV": {"double_zeta": 2.194, "triple_zeta": 2.029, "quadruple_zeta": 1.986}, "triple_over_quadruple_in_%": 2.2}], "against_VASP": {"about": "How close VASP's PAW files can come. These are other runs than those above: r²SCAN without spin and with Fermi smearing of 0.3 eV, for the pair and its atoms, so that both codes treat spin and occupations alike. The values are free energies. VASP had its PBE-made files, a cubic box of 11 Å and the stated cutoff. Its error is against PySCF with all electrons, and includes those of its frozen cores, its overlapping spheres, its cutoff and its box, and that of PySCF's basis. The box's reached 3.5% in tests with Cs, at 3 eV. VASP's error is given as a percentage only where the all-electron repulsion is over 3 eV. A null is a run that didn't converge or finish, as VASP's may not where its spheres overlap far.", "values": [{"distance_Å": 0.8, "all_electrons_eV": 188.5, "VASP_eV": {"O and Xe at 400 eV": 240.6, "O_h_GW and Xe_sv_GW at 900 eV": 203.5}, "error_in_%": {"O and Xe at 400 eV": 27.6, "O_h_GW and Xe_sv_GW at 900 eV": 8.0}}, {"distance_Å": 0.9, "all_electrons_eV": 117.5, "VASP_eV": {"O and Xe at 400 eV": 154.9, "O_h_GW and Xe_sv_GW at 900 eV": 124.5}, "error_in_%": {"O and Xe at 400 eV": 31.8, "O_h_GW and Xe_sv_GW at 900 eV": 6.0}}, {"distance_Å": 1.0, "all_electrons_eV": 70.97, "VASP_eV": {"O and Xe at 400 eV": 96.3, "O_h_GW and Xe_sv_GW at 900 eV": 74.73}, "error_in_%": {"O and Xe at 400 eV": 35.7, "O_h_GW and Xe_sv_GW at 900 eV": 5.3}}, {"distance_Å": 1.1, "all_electrons_eV": 41.55, "VASP_eV": {"O and Xe at 400 eV": 57.84, "O_h_GW and Xe_sv_GW at 900 eV": 43.18}, "error_in_%": {"O and Xe at 400 eV": 39.2, "O_h_GW and Xe_sv_GW at 900 eV": 3.9}}, {"distance_Å": 1.2, "all_electrons_eV": 23.47, "VASP_eV": {"O and Xe at 400 eV": 33.53, "O_h_GW and Xe_sv_GW at 900 eV": 24.06}, "error_in_%": {"O and Xe at 400 eV": 42.8, "O_h_GW and Xe_sv_GW at 900 eV": 2.5}}, {"distance_Å": 1.3, "all_electrons_eV": 12.57, "VASP_eV": {"O and Xe at 400 eV": 18.67, "O_h_GW and Xe_sv_GW at 900 eV": 12.77}, "error_in_%": {"O and Xe at 400 eV": 48.6, "O_h_GW and Xe_sv_GW at 900 eV": 1.6}}, {"distance_Å": 1.4, "all_electrons_eV": 6.104, "VASP_eV": {"O and Xe at 400 eV": 9.823, "O_h_GW and Xe_sv_GW at 900 eV": 6.172}, "error_in_%": {"O and Xe at 400 eV": 60.9, "O_h_GW and Xe_sv_GW at 900 eV": 1.1}}, {"distance_Å": 1.5, "all_electrons_eV": 2.364, "VASP_eV": {"O and Xe at 400 eV": 4.659, "O_h_GW and Xe_sv_GW at 900 eV": 2.375}}, {"distance_Å": 1.6, "all_electrons_eV": 0.281, "VASP_eV": {"O and Xe at 400 eV": 1.714, "O_h_GW and Xe_sv_GW at 900 eV": 0.268}}, {"distance_Å": 1.8, "all_electrons_eV": -1.283, "VASP_eV": {"O and Xe at 400 eV": -0.714, "O_h_GW and Xe_sv_GW at 900 eV": -1.304}}, {"distance_Å": 2.0, "all_electrons_eV": -1.367, "VASP_eV": {"O and Xe at 400 eV": -1.133, "O_h_GW and Xe_sv_GW at 900 eV": -1.38}}]}, "run_times": ["a free atom's levels in PySCF, in r²SCAN and then Hartree–Fock, to choose its frozen core, 2 runs (1 atoms): 2 to 4 s each on 16 vCPUs (AMD EPYC).", "all-electron runs of a free atom in PySCF: a search of its configurations in r²SCAN, and then LDA, PBE0, ωB97M-V, Hartree–Fock, MP2 and CCSD(T), 2 runs (1 atoms): 7 to 53 s each on 16 vCPUs (AMD EPYC).", "all-electron runs of the pair at each distance in PySCF: a search of its configurations in r²SCAN, and then LDA, PBE0, ωB97M-V, Hartree–Fock, MP2 and CCSD(T) (2 atoms): 1,357 s on 32 vCPUs (AMD EPYC).", "a search of the pair's configurations, in all-electron Hartree–Fock in PySCF (2 atoms): 632 s on 16 vCPUs (Intel Xeon).", "all-electron r²SCAN single points without spin in PySCF, of the pair and its atoms (2 atoms): 76 s on 16 vCPUs (AMD EPYC)."]}